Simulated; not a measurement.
{"fragment": "Al(N(CH3)2)", "formula": "AlC2H6N", "face": "NiAl(100)", "about": "Part of a network of reactions for the thermal atomic layer deposition of NiAl on itself. The slab was cut from the crystal at rev-vdW-DF2's lattice (a = 2.881 Å), and is 8.6 Å thick, with its lowest 57% of atoms held and Al outermost. In rev-vdW-DF2 its surface energy is 26% above that of the lowest face that was tried, (110), at chemical potentials midway between those of the film's equilibria with its two neighbouring solids. In rev-vdW-DF2's tests of this slab with Cl, CO and an adatom, a finer k-mesh than the energies' moved an energy of adsorption by up to 0.02 eV (1.4%), a wider cell (where the site was the same) by 0.007 eV (0.4%), and more held layers by 0.03 eV (1.9%), where the percentages are of those energies' mean size.", "method": "Plane-wave PAW DFT. rev-vdW-DF2 made the structures and vibrations, from starts that learned potentials proposed, and r²SCAN+rVV10, optB88-vdW and RPBE are single points on those structures. optB88-vdW is close kin to rev-vdW-DF2, so their agreement shows little, and RPBE has no dispersion, so it binds large fragments too weakly. A star marks what is adsorbed. Each fragment is alone in its cell on a clean face, where a film that grows is crowded and rough. Energies are electronic, with no zero-point energy unless they say so. The slab is Al48Ni36, with its lowest 48 atoms held, in a cell of 1.00 nm² by 27.5 Å, with a dipole correction. Its k-mesh is 2×2 shifted for structures and 3×3 shifted for energies, which are extrapolated from a Gaussian smearing of 0.2 eV. Each energy had a search for lower electronic states. rev-vdW-DF2's also tested for a magnet, and the other methods have spin only where it found one. Free molecules and solids were relaxed in rev-vdW-DF2 too, in cells and meshes of their own, and each method has one cutoff for them and the slab. Atoms count as bonded within 1.22 times the sum of their covalent radii plus 0.1 Å, and hollows of different stacking aren't told apart. Wavenumbers are with the slab held still, so by the reduced mass the stretch of a bond to one of its atoms is too low, by up to about half where that atom is much the lighter.", "search": "The learned potential PET-MAD relaxed 112 starts, which were made by docking it at random sites. It then tried 64 changes to the lowest. Another learned potential relaxed 144 more starts. DFT relaxed 3 of the proposed structures.", "known_errors": ["Against 9 binding energies of H, O and small molecules on Ru, Rh and Ir, derived from measurements, the mean absolute error was 0.33 eV (29% of the mean size) in rev-vdW-DF2, 0.49 (43%) in r²SCAN+rVV10, 0.33 (29%) in optB88-vdW and 0.29 (25%) in RPBE. In rev-vdW-DF2, all of them were too strong. RPBE's error is mostly that of NH₃ and two alkanes, which it binds too weakly or not at all. In rev-vdW-DF2, 7 differences between them of over 0.2 eV (0.61 on average) were 25% off, and 100% had the right sign. So rev-vdW-DF2 missed our pass mark (0.2 eV and 25%, with differences under 50% off and 85% right in sign). Trends between faces are barely tested. No measured case had a halogen, a precursor or a large ligand, or was on Mo or a compound.", "In all 26 whole reactions that were checked against tabulated enthalpies (of metal halides, carbonyls and RuO₄), all four methods put the way from the gaseous precursor to the film too far uphill, by a mean 1.6 to 1.9 eV a molecule (47% to 57% of the mean size). Their spread doesn't show this error, and how it's shared among the steps is unknown.", "A random 75 early fragments were searched again, about three times as hard and from another seed. In rev-vdW-DF2 that found a state over 0.1 eV lower (3% of a mean formation energy) in 6 of them, by at most 0.8 eV. The larger ones among them had had about 50 to 65 starts on PET-MAD, where later ones have 112."], "formation_energy_eV": {"reaction": "Al(solid) + 2 CH4(g) + NH3(g) → Al(N(CH3)2)* + 2.5 H2(g)", "rev-vdW-DF2": 0.28, "r²SCAN+rVV10": 0.48, "optB88-vdW": 0.13, "RPBE": 1.43, "range": "1.30 eV, 224% of their mean size (0.35 eV without RPBE)", "signs": "agree"}, "in_rev-vdW-DF2": {"bonded": "Al to 4 Al; N to 1 Al", "bonds_to_the_slab_Å": {"Al1–Al(s)": [2.62, 2.65, 2.65, 2.75], "N6–Al(s)": [2.03]}, "own_bonds_Å": {"Al1–N6": 1.99, "C2–N6": 1.48, "N6–C7": 1.48}, "bader_charge_e": -0.47, "bader_charges_e": {"Al1": 0.48, "C2": 0.28, "N6": -1.52, "C7": 0.28}, "work_function_eV": {"clean": 4.22, "with_it": 3.7}, "largest_move_of_a_slab_atom_Å": 0.14, "poses_and_their_eV_above_it_on_the_structures_mesh": [["Al to 4 Al; N to 1 Al", 0.0], ["Al to 4 Al", 0.25]], "structure_Å": "Al1 0.00 0.00 1.72; C2 2.62 -0.69 2.86; H3 3.71 -0.50 2.87; H4 2.44 -1.67 2.39; H5 2.27 -0.73 3.91; N6 1.91 0.38 2.13; C7 2.16 1.65 2.85; H8 3.23 1.89 2.86; H9 1.61 2.48 2.38; H10 1.81 1.56 3.90; Al(s) -1.94 -0.39 -0.01; Al(s) -0.34 2.04 0.06; Al(s) 2.19 0.43 0.12; Al(s) 0.47 -2.02 0.06"}, "run_times": ["a search for a fragment's poses with the learned potential PET-MAD (94 atoms): 386 s on 16 vCPUs (Intel Xeon).", "relaxations with a learned potential, and not DFT (94 atoms): 11 s on one shared H100.", "rev-vdW-DF2 relaxation of a slab, 4 runs (84 to 94 atoms): 53 to 155 s each on 16 vCPUs (AMD EPYC, Intel Xeon).", "rev-vdW-DF2 single point on a slab, with a search for lower electronic states, 3 runs (84 to 94 atoms): 37 to 558 s each on 16 vCPUs (AMD EPYC, Intel Xeon).", "r²SCAN+rVV10 single point on a slab, with a search for lower electronic states, 2 runs (84 to 94 atoms): 130 to 323 s each on 16 vCPUs (AMD EPYC, Intel Xeon).", "optB88-vdW single point on a slab, with a search for lower electronic states, 2 runs (84 to 94 atoms): 73 to 74 s each on 16 vCPUs (Intel Xeon).", "RPBE single point on a slab, with a search for lower electronic states, 2 runs (84 to 94 atoms): 44 to 73 s each on 16 vCPUs (Intel Xeon).", "rev-vdW-DF2 force constants of an adsorbate by finite differences in the DFT code, 2 runs (94 atoms): 411 to 474 s each on 16 vCPUs (AMD EPYC)."]}